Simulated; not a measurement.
{"formula": "Rb2Li2CeSe4", "space_group": "C2/m", "property": "effective masses", "method": {"name": "r²SCAN+rVV10 without spin–orbit coupling or phonons, as the bare bands' conductivity masses, averaged over each edge's carriers at 300 K", "program": "The DFT code and BoltzTraP2 26.3.1"}, "notes": ["A carrier's mass is the harmonic mean over directions.", "The distance to the next band is the least at one k-point, among the states within 0.1 eV of the edge.", "A density-of-states mass gives the effective density of states at 300 K, and can lie under the conductivity mass where a band isn't parabolic.", "Values are capped at 50 mₑ. A heavier mass is only rough, and the interpolation's noise can make it far too light.", "Coordinates of k are in the reciprocal axes of the conventional cell.", "The remaining notes are on the crystal's structure and ground state.", "r²SCAN leaves the 4f electron of trivalent Ce at the Fermi level, which can make an insulator a metal. A partly filled 4f shell has several states in r²SCAN, and a calculation can end in one that is up to 0.1 eV per atom above the lowest."], "caution": "Some of these results are doubtful; see the notes after them.", "values": {"electron_mass_mₑ": "over 50", "electron_masses_by_direction_mₑ": {"along b": 22, "at 5° from c": "over 50", "at 5° from the normal to the bc plane": "over 50"}, "electron_density_of_states_mass_mₑ": 29, "effective_density_of_conduction_states_at_300_K_per_cm3": 4e+21, "conduction_bottom_at": "Γ", "distance_to_the_next_conduction_band_eV": 0.0, "hole_mass_mₑ": 2.5, "hole_masses_by_direction_mₑ": {"along a": 1.2, "along b": 2.6, "normal to the ab plane": "over 50"}, "hole_density_of_states_mass_mₑ": 4.7, "effective_density_of_valence_states_at_300_K_per_cm3": 2.6e+20, "valence_top_at": "zone-boundary point k = (1, 0, −0.5)", "distance_to_the_next_valence_band_eV": 0.04}, "structure": {"cell": {"a": 15.489, "b": 4.296, "c": 7.879, "beta": 109.68}, "sites": [["Rb", "4i", 0.1378, 0, 0.5634], ["Li", "4i", 0.3185, 0, 0.0115], ["Ce", "2a", 0, 0, 0], ["Se", "4i", 0.1944, 0, 0.1661], ["Se", "4i", 0.4834, 0, 0.2312]], "relaxed_in": "r²SCAN+rVV10", "starting_structure": "a calculated one from the Alexandria database"}, "ground_state": {"method": "r²SCAN+rVV10", "program": "dft", "energy_above_hull_meV_per_atom": 0, "magnetic_order": "none"}, "notes_on_the_results": {"notes": ["The conduction band comes within 0.02 eV of its bottom at the zone-boundary point k = (1, 0, −0.5) too.", "Electrons, whose edge lies at Γ: 22.3 mₑ along b, 670 at 5° from c and 2000 at 5° from the normal to the bc plane, with a harmonic mean of 64. Their band comes within 0.02 eV of that edge at the zone-boundary point k = (1, 0, −0.5), where the gap counts as direct. Their density-of-states mass, with all bands and valleys, is 29.4 mₑ. At the edge's own wavevector, the next band lies 0.13 eV higher. Among the states within 0.1 eV of the edge, that vertical distance falls to zero.", "Holes, whose edge lies at the zone-boundary point k = (1, 0, −0.5): 1.22 mₑ along a, 2.60 along b and 79 normal to the ab plane, with a harmonic mean of 2.47. Their density-of-states mass, with all bands and valleys, is 4.74 mₑ. At the edge's own wavevector, the next band lies 0.30 eV lower. Among the states within 0.1 eV of the edge, that vertical distance falls to about 0.04 eV.", "HSE06 puts the conduction bottom at zone-boundary point k = (0.5, 0.5, −0.5), so the electrons' masses may differ from these.", "With spin–orbit coupling the conduction bottom is at the zone-boundary point k = (0.5, 0.5, 0), so the electrons' masses may differ from these.", "The conduction band may be cerium's 4f, which r²SCAN misplaces.", "The remaining notes are on the crystal's structure and ground state.", "At its size, the gap in r²SCAN+rVV10 is typically 20 to 40% too narrow, by our tests, and can be under half the real one.", "Its Ce comes out tetravalent, with no moment, which is doubtful in a compound without N, O, F or Cl: in our tests Ce was trivalent in all 30 such compounds that had a gap and a measured structure, though most of their formulas ask for that. So the real crystal, if it exists, may have moments on Ce, and then a narrower gap or none, whatever the method's usual error."], "on_the_method": {"known_error": "We have no test on bands as narrow as its electrons', whose masses depend strongly on the functional, and whose real carriers often hop as small polarons."}}, "run_times": {"this_property": ["r²SCAN+rVV10 single point with band energies, 5 runs (9 atoms, 36 k-points): from 9 s (bands at 69 k-points) to 20 s (bands at 320 k-points) on 16 vCPUs (AMD EPYC), summing to 67 s.", "r²SCAN+rVV10 single point with band energies (9 atoms, 36 k-points, bands at 1 k-point): 9 s on 4 vCPUs (Intel Xeon).", "BoltzTraP2, band interpolation and Boltzmann transport (9 atoms, 11 bands, 592 irreducible k-points): 9 s on 4 vCPUs (Intel Xeon).", "Together these used 19 vCPU-minutes."]}}